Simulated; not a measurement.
{"formula": "C9H9BrN2O4", "space_group": "P-1", "property": "band gap", "method": {"name": "HSE06, without phonons or spin–orbit coupling, but for the values that name the coupling", "program": "dft", "known_error": ""}, "notes": ["Coordinates of k are in the reciprocal axes of the conventional cell."], "values": {"band_gap_eV": 3.35, "gap_type": "indirect, but nearly direct", "valence_top_at": "zone-boundary point k = (0.5, 0.5, 0)", "conduction_bottom_at": "zone-boundary point k = (0.5, 0, 0)", "least_direct_gap_eV": 3.38, "least_direct_gap_at": "zone-boundary point k = (0.5, 0.5, 0)", "band_gap_with_spin_orbit_eV": 3.35}, "structure": {"cell": {"a": 5.613, "b": 9.448, "c": 10.088, "alpha": 82.72, "beta": 75.85, "gamma": 86.72}, "sites": [["C", "2i", 0.0614, 0.0823, 0.1224], ["C", "2i", 0.0897, 0.4072, 0.2924], ["C", "2i", 0.1165, 0.293, 0.5341], ["C", "2i", 0.1421, 0.716, 0.3852], ["C", "2i", 0.1654, 0.2798, 0.9443], ["C", "2i", 0.1792, 0.8603, 0.8424], ["C", "2i", 0.212, 0.3431, 0.4023], ["C", "2i", 0.2315, 0.1519, 0.0173], ["C", "2i", 0.2411, 0.7358, 0.9127], ["H", "2i", 0.1095, 0.9827, 0.1773], ["H", "2i", 0.1243, 0.579, 0.075], ["H", "2i", 0.2449, 0.2541, 0.5959], ["H", "2i", 0.2512, 0.6276, 0.5461], ["H", "2i", 0.267, 0.4382, 0.7847], ["H", "2i", 0.4107, 0.3405, 0.3675], ["H", "2i", 0.4186, 0.1114, 0.9864], ["H", "2i", 0.4211, 0.6831, 0.8903], ["H", "2i", 0.4948, 0.3082, 0.8082], ["O", "2i", 0.1442, 0.5773, 0.6807], ["O", "2i", 0.1847, 0.7652, 0.2628], ["O", "2i", 0.2274, 0.4457, 0.1772], ["O", "2i", 0.3219, 0.67, 0.4423], ["N", "2i", 0.0696, 0.6696, 0.0168], ["N", "2i", 0.323, 0.3513, 0.8421], ["Br", "2i", 0.414, 0.9577, 0.6978]], "relaxed_in": "r²SCAN+rVV10", "starting_structure": "a measured one from the Crystallography Open Database"}, "ground_state": {"method": "r²SCAN+rVV10", "program": "dft", "energy_above_hull_meV_per_atom": 242, "band_gap_eV": 2.52, "magnetic_order": "none"}, "notes_on_the_results": {"notes": ["Spin–orbit coupling doesn't change the gap in r²SCAN on this structure, and so is taken not to change HSE06's."]}, "run_times": {"this_property": ["HSE06 single point with band energies (50 atoms, 20 k-points, bands at 6 k-points): 29 s on 32 vCPUs (Intel Xeon).", "r²SCAN single point, 2 runs (50 atoms): 7 s (20 k-points) and 15 s (84 k-points) on 16 vCPUs (AMD EPYC).", "r²SCAN single point with band energies, 2 runs (50 atoms, 20 k-points): 11 s (bands at 29 k-points) and 17 s (bands at 88 k-points) on 16 vCPUs (AMD EPYC).", "r²SCAN+SOC single point with band energies (50 atoms, 20 k-points, with a search for the band edges over many further k-points): 27 s on 16 vCPUs (AMD EPYC).", "Together these used 36 vCPU-minutes.", "Of these, the runs added for a study of the band edges with spin–orbit coupling (methods run: r²SCAN, r²SCAN+SOC) used 21 vCPU-minutes.", "A calculation may also rest on runs that weren't added for it."]}}